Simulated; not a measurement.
{"formula": "Cu10Zn", "space_group": "C2/m", "property": "orbital make-up of the electronic states", "method": {"name": "r²SCAN, with Löwdin's projections of the states", "program": "our DFT code", "known_error": "In our tests on 61 crystals, our DFT code and VASP agreed within 0.05 eV on a centre and 1 point on a share nine times in ten, but another choice of orbitals often changes a share by 10 to 60% of itself, and typically moves a centre by 0.1 eV, or by 0.3 for an early metal's d and 0.7 for a metal's p."}, "notes": ["Our DFT code projects the states on free atoms' orbitals, made orthogonal by Löwdin's method, and our own script averages over energy, so counts and shares are approximate.", "A shell's centre is the mean energy of the middle 80% of its filled states, over all its element's atoms, and its marks are the means around their 10% and 90% points. Its count includes its share of the bonds, so a formally empty shell has one too.", "In our tests against measurement (in arXiv:1505.05245 and arXiv:2007.11150), r²SCAN put the d states of Zn and Cd 1.6 to 3.2 eV too high.", "Energies are from the Fermi level, and states are counted down to −12 eV, or −17 for Zn 3d. A shell may have gaps between its marks, so its centre is a mean and needn't be a level. Weight in a distant band can pull a mark far out, and the centre too.", "Densities of states are of both spins, and are converged to about 5%, except beside narrow peaks and in dips. Those at the Fermi level are averaged over about 0.1 eV, so beside a steep edge they take in its tail."], "caution": "Some of these results are doubtful; see the notes after them.", "values": {"filled_shells": {"Cu 3d": {"electrons_per_atom": 9.8, "centre_eV": -3.08, "lower_mark_eV": -4.6, "upper_mark_eV": -1.9}, "Zn 3d": {"electrons_per_atom": 10.0, "centre_eV": -7.74, "lower_mark_eV": -7.9, "upper_mark_eV": -7.0}}, "states_at_the_fermi_level_per_eV_per_atom": 0.28, "mean_states_per_eV_per_atom_in_ranges_from_the_fermi_level": {"−1.5 to 0 eV": 0.34, "−0.3 to 0 eV": 0.3, "0 to 0.3 eV": 0.27, "0 to 1.5 eV": 0.26}, "shares_at_the_fermi_level_percent": {"Cu 3d": 31, "the rest": 69}, "states_at_the_fermi_level_per_eV_per_atom_of_its_element": {"Cu 3d": 0.096, "Zn 3d": 0.009}}, "structure": {"cell": {"a": 12.951, "b": 3.604, "c": 5.672, "beta": 105.29}, "sites": [["Cu", "4i", 0.0915, 0, 0.4565], ["Cu", "4i", 0.183, 0, 0.9097], ["Cu", "4i", 0.2729, 0, 0.3642], ["Cu", "4i", 0.3624, 0, 0.8159], ["Cu", "4i", 0.4537, 0, 0.2747], ["Zn", "2a", 0, 0, 0]], "relaxed_in": "r²SCAN", "starting_structure": "a guess, made by putting other elements into another crystal's structure, and relaxing or resizing it with learned potentials"}, "ground_state": {"method": "r²SCAN", "program": "our DFT code", "energy_above_hull_meV_per_atom": 2, "magnetic_order": "none"}, "notes_on_the_results": {"notes": ["Within 1.5 eV of the Fermi level the density of states, per eV and atom and averaged over about 0.1 eV, is highest (0.44) at the lower end of that range. Within 1.5 eV of the Fermi level it is lowest (0.23) at +1.35 eV.", "The rest of the states lies in shells that aren't named, such as most elements' outer s, or in no orbital, as between the atoms. At the Fermi level it is so large that the named shells are a poor description. Most metals' empty p shells aren't projected on, so their neighbours' counts and shares take in part of that weight."]}, "run_times": {"this_property": ["Our DFT code, r²SCAN single point with density of states (11 atoms, 700 k-points, 4,332-point k-mesh for the density of states): 1.7 min on 16 vCPUs (AMD EPYC)."]}}